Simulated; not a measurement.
{"formula": "CoPSe", "space_group": "Pbca", "property": "self-trapping of a carrier as a small polaron", "of": {"carrier": "hole"}, "method": {"name": "r²SCAN supercell at one k-point, searched from several distortions in PBEsol, with the carrier's self-interaction avoided by taking its energy from an orbital of the distorted, neutral cell and its forces from a run with a twentieth of it, and corrected for the cell's size", "program": "VASP 6.6.1, with our DFT code for the permittivities, and pydefect 0.10.1 for the correction", "known_error": "In 34 cases in oxides and halides, of which only three were free holes, it agreed with measurement on whether a carrier traps itself."}, "values": {"trapping_energy_eV": 0.0}, "structure": {"cell": {"a": 5.577, "b": 5.659, "c": 11.191}, "sites": [["Co", "8c", 0.0135, 0.1787, 0.1198], ["P", "8c", 0.1264, 0.6807, 0.5648], ["Se", "8c", 0.1184, 0.0703, 0.3237]], "relaxed_in": "r²SCAN", "starting_structure": "a calculated one from the Materials Project"}, "ground_state": {"method": "r²SCAN", "program": "our DFT code", "energy_above_hull_meV_per_atom": 0, "magnetic_order": "none"}, "notes_on_the_results": {"notes": ["The supercell has 96 atoms, and its images lie 11.3 Å apart. In that cell, at one mean-value k-point, away from Γ, VASP relaxed four starting distortions with PBEsol, in which none bound the hole, and then the likeliest of them with r²SCAN. In r²SCAN, at that k-point, the undistorted cell's highest filled orbital is 56% on Co, 27% on Se and 18% on P, counting only what lies within spheres about the atoms.", "No self-trapped hole was found. Held on a pair of Co that were 3.36 Å apart, it costs 0.23 eV more than a free hole at the valence-band top, and is on the verge of spreading out. So the trapping energy is given as 0. A large polaron, wider than the cell, isn't ruled out.", "A starting distortion around a single atom was calculated for Co, Se and P. Co is kept low-spin, though a hole may really make it high-spin.", "The remaining notes are on the crystal's structure and ground state.", "At its size, the gap in r²SCAN is typically 20 to 40% too narrow, by our tests, and can be under half the real one."]}, "run_times": {"this_property": ["Our DFT code, r²SCAN single point (24 atoms, 24 k-points): 16 s on 4 vCPUs (Intel Xeon).", "Our DFT code, r²SCAN DFPT Γ-point phonons, permittivity and Born charges with their ground state (24 atoms, 64 k-points, further k-points of its own for the field's response): 4.0 min on 16 vCPUs (Intel Xeon).", "pydefect, finite-size charge corrections: 4 s on 4 vCPUs (AMD EPYC)."]}}